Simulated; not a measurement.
{"formula": "Sc5MgRh4", "space_group": "P4/mmm", "property": "electric field gradients and quadrupole couplings", "method": {"name": "r²SCAN", "program": "dft", "known_error": "In our tests on 74 crystals, 83 quadrupole couplings of various elements lay typically 10% from the measured ones, and within 25% four times in five, though small ones can be far off."}, "notes": ["The gradients are for atoms at rest. Vzz is the tensor's principal value of largest size. A coupling is the size of eQVzz/h, for the isotope's tabulated quadrupole moment Q (Stone, IAEA, INDC(NDS)-0833, 2021). A site's number counts its element's sites in the structure's order."], "caution": "Some of these results are doubtful; see the notes after them.", "structure": {"cell": {"a": 3.222, "c": 17.263}, "sites": [["Sc", "1a", 0, 0, 0], ["Sc", "2g", 0, 0, 0.1857], ["Sc", "2g", 0, 0, 0.3704], ["Mg", "1d", 0.5, 0.5, 0.5], ["Rh", "2h", 0.5, 0.5, 0.0932], ["Rh", "2h", 0.5, 0.5, 0.2816]], "relaxed_in": "r²SCAN", "starting_structure": "a calculated one from the Alexandria database"}, "values": {"sites": {"Sc1": {"Vzz_1e21_V_per_m2": -0.01}, "Sc2": {"Vzz_1e21_V_per_m2": -0.13, "asymmetry": 0.0, "Vzz_axis": "along c", "isotope": "45Sc", "quadrupole_coupling_size_MHz": 0.685, "highest_NQR_line_MHz": 0.147}, "Sc3": {"Vzz_1e21_V_per_m2": 1.01, "asymmetry": 0.0, "Vzz_axis": "along c", "isotope": "45Sc", "quadrupole_coupling_size_MHz": 5.39, "highest_NQR_line_MHz": 1.16}, "Mg": {"Vzz_1e21_V_per_m2": 0.57, "asymmetry": 0.0, "isotope": "25Mg", "quadrupole_coupling_size_MHz": 2.74, "highest_NQR_line_MHz": 0.822}, "Rh1": {"Vzz_1e21_V_per_m2": -0.42, "asymmetry": 0.0}, "Rh2": {"Vzz_1e21_V_per_m2": -0.6, "asymmetry": 0.0}}}, "ground_state": {"method": "r²SCAN", "program": "dft", "energy_above_hull_meV_per_atom": 2, "magnetic_order": "none"}, "notes_on_the_results": {"notes": ["At Sc1, a coarser mesh of k-points changes the gradient by 66%.", "At Sc2, a coarser mesh of k-points changes the gradient by 7%.", "At Mg, Rh1 and Rh2, a coarser mesh of k-points may change the gradient by up to a quarter, or by 0.04 × 10²¹ V/m² where it is small.", "At Sc1 the asymmetry comes out as 0.00, with Vzz along c, and 45Sc's coupling and highest NQR line as 0.066 and 0.014 MHz. Only Vzz is given as a value, and it shows only that the gradient is near zero, since in a metal so small a one may be mostly the k-mesh's noise."]}, "run_times": {"this_property": ["r²SCAN single point with electric field gradients (10 atoms, 2,166 k-points): 17 s on 16 vCPUs (AMD EPYC).", "r²SCAN single point with electric field gradients (10 atoms, 1,024 k-points): 32 s on 4 vCPUs (AMD EPYC).", "Together these used 6.7 vCPU-minutes."]}}